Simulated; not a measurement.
{"formula": "AlAs", "space_group": "F-43m", "property": "a dopant's or impurity's charge states, levels and formation energy", "of": {"defect": "interstitial Ag"}, "series": ["Guests between the atoms in AlAs (F-43m)", "Ag between the atoms in different crystals"], "results": {"r²SCAN": {"method": {"name": "r²SCAN supercell at one k-point, searched from several starting structures in PBEsol, corrected for its size, and set against HSE06's band edges, with the energies of the states that are stable or nearly so from a larger supercell of 128 atoms", "program": "VASP 6.6.1 for the supercells and the alignment of the band edges, and our DFT code for the host's permittivities, gap in HSE06 and competing phases, with our own scripts for the search, the relaxations and the size correction", "known_error": "As it's run here, against 10 measured levels of interstitials (all in Si or Ge), this method was 0.08 eV off on average, or 7% of the gap (18% at worst), where guessing mid-gap is 27% off. Any that it didn't find in the gap (2) count as at its edge. That passed our mark. As it's run here, against 33 measured levels of 4d and 5d metals on a site (21 in Si or Ge), this method was 0.18 eV off on average, or 14% of the gap (35% at worst), and mostly too high, where guessing mid-gap is 26% off. Any that it didn't find in the gap (5) count as at its edge. That passed our mark. The tests of the method as it's run here weren't blind: the calculation, and our rules for which values count, were refined after results on those cases had been seen, though nothing was fitted to them. Formation energies were checked only for 8 interstitial 3d metals in Si, and were 0.43 eV (16%) from measured ones on average, and mostly too low.", "formation_energies": "They are VASP's, all shifted by under 0.01 eV, which is our DFT code's difference from it on single points at a charge of +1, each with its own elements. That is because VASP's PAW files here are lighter."}, "values": {"host_band_gap_in_HSE06_eV": 2.09, "stable_charges": [1, 0], "transition_levels": [{"charges": "+1/0", "above_valence_band_eV": 1.91, "below_conduction_band_eV": 0.18}], "formation_energy_with_fermi_level_at_valence_band_top_eV": {"+1": 0.89, "0": 2.8, "-1": 5.0}, "formation_energy_with_fermi_level_in_mid_gap_eV": 1.93, "growth_for_these_energies": {"favours_the_defect": "most", "chemical_potentials_from_elements_at_0_K_eV": {"Ag": 0.0}, "in_equilibrium_with": ["elemental Ag"]}, "unpaired_electrons": {"+1": 0, "0": 1}, "capture_of_a_carrier": {"charge_before": 0, "captures": "hole", "zero_phonon_line_eV": 1.91, "relaxation_energy_eV": 0.12, "mean_phonon_energy_meV": null, "huang_rhys_factor": null, "classical_barrier_to_nonradiative_capture_eV": null, "emission_peak_if_radiative_eV": 1.79, "emission_width_at_300_K_eV": 0.19}}, "bader_charges": {"method": "Bader's partition of r²SCAN's density in our DFT code, on VASP's structures and spins, in units of e. They are usually much smaller than formal charges.", "by_the_cell's_charge": {"+1": {"guest": -0.1, "nearest_neighbours": [{"element": "Al", "count": 4, "mean_charge": 2.09, "in_the_perfect_crystal": 2.11}, {"element": "As", "count": 6, "mean_charge": -1.98, "in_the_perfect_crystal": -2.11}]}, "0": {"guest": -0.41, "nearest_neighbours": [{"element": "Al", "count": 4, "mean_charge": 2.09, "in_the_perfect_crystal": 2.11}, {"element": "As", "count": 6, "mean_charge": -2.0, "in_the_perfect_crystal": -2.11}]}}}, "second_code": {"method": "Our DFT code repeated the stable states in r²SCAN as single points on VASP's structures and spins, with its own PAW files and its own energies of the elements. It then searched each for a lower electronic state, with the spin free and the atoms held. The structures, the band edges, any change in a larger supercell and any hydrogen-like estimate are taken from the first calculation, so those aren't checked.", "levels_above_valence_band": {"(+1/0)": {"VASP_eV": 1.91, "dft_eV": 1.92, "difference_as_percent_of_the_gap": 0.7}}, "formation_energy_from_the_elements_in_mid_gap": {"VASP_eV": 1.93, "dft_eV": 1.93, "difference_as_percent": -0.1}, "search_by_charge": {"+1": "It found no state more than 0.05 eV lower.", "0": "It found no state more than 0.05 eV lower."}}, "g0w0": {"method": "Our DFT code ran G₀W₀ from r²SCAN, without spin–orbit coupling, on the host's own cell, with a k-mesh of 4×4×4, and on the defect's closed shells, with the supercell's 54 sites and one k-point. A closed shell's quasiparticle gives the level with the atoms held, and our own code corrects that for the cell's size, taking its charge as a point. VASP's energy of the relaxation that follows is added where an electron leaves, and subtracted where one arrives. A level that takes several electrons at once is the mean of its steps. These levels weren't converged in the cell's size or checked against measurements, and a d or f level can depend strongly on the functional from which G₀W₀ starts.", "host's_gap_eV": 2.4, "levels": {"(+1/0)": {"r²SCAN's_level_as_percent_of_HSE06's_gap": 91, "G₀W₀'s_level_above_its_valence_band_eV": 2.09, "as_percent_of_its_gap": 87, "steps": [{"from_charge": 1, "to_charge": 0, "G₀W₀'s_level_with_the_atoms_held_eV": 2.25, "r²SCAN's_relaxation_energy_eV": 0.09, "change_in_a_larger_supercell_eV": -0.07}]}}}}, "HSE06": {"method": {"name": "HSE06 supercell at one k-point, with the atoms relaxed from where r²SCAN left them after a search in PBEsol, and corrected for its size, with r²SCAN's changes of energy in a larger supercell of 128 atoms", "program": "Our DFT code, after the semilocal runs in VASP 6.6.1, with our own scripts for the search, the relaxations and the size correction", "known_error": "As it's run here, against 9 measured levels of interstitials (all in Si or Ge), this method was 0.13 eV off on average, or 12% of the gap (28% at worst), where guessing mid-gap is 26% off. Any that it didn't find in the gap (2) count as at its edge. That missed our pass mark, since it lacked over a fifth of the levels. It gave no value for 1 more. As it's run here, against 33 measured levels of 4d and 5d metals on a site (21 in Si or Ge), this method was 0.12 eV off on average, or 10% of the gap (32% at worst), and mostly too high, where guessing mid-gap is 26% off. Any that it didn't find in the gap (6) count as at its edge. That passed our mark. The tests of the method as it's run here weren't blind: the calculation, and our rules for which values count, were refined after results on those cases had been seen, though nothing was fitted to them."}, "values": {"host_band_gap_eV": 2.09, "stable_charges": [1, 0], "transition_levels": [{"charges": "+1/0", "above_valence_band_eV": 1.97, "below_conduction_band_eV": 0.12, "doubt": "One of its states may have a widely spread carrier, so it is less sure"}]}}, "DD-RSH-CAM": {"method": {"name": "DD-RSH-CAM supercell at one k-point, with the atoms relaxed from where r²SCAN left them after a search in PBEsol, and corrected for its size, with r²SCAN's changes of energy in a larger supercell of 128 atoms", "program": "Our DFT code, after the semilocal runs in VASP 6.6.1, with our own scripts for the search, the relaxations and the size correction", "known_error": "As it's run here, against 9 measured levels of interstitials (all in Si or Ge), this method was 0.23 eV off on average, or 20% of the gap (54% at worst), and mostly too high, where guessing mid-gap is 26% off. Any that it didn't find in the gap (2) count as at its edge. That missed our pass mark, since it lacked over a fifth of the levels. It gave no value for 1 more. As it's run here, against 31 measured levels of 4d and 5d metals on a site (21 in Si or Ge), this method was 0.17 eV off on average, or 13% of the gap (32% at worst), and mostly too high, where guessing mid-gap is 25% off. Any that it didn't find in the gap (6) count as at its edge. That passed our mark. It gave no value for 2 more. The tests of the method as it's run here weren't blind: the calculation, and our rules for which values count, were refined after results on those cases had been seen, though nothing was fitted to them."}, "values": {"stable_charges": null, "transition_levels": null}}}, "agreement": "The functionals r²SCAN and HSE06 agree that this defect can turn positive (a donor level), and that it is stable at a charge of +1 and 0. A level counts here however deep it is, and needn't dope the crystal. The defect has no settled list of charges in DD-RSH-CAM. The one level that can be compared is (+1/0): r²SCAN and HSE06 put it 91% and 94% of the way up their gaps, and differ by 3% of the gap. Levels that aren't settled in DD-RSH-CAM are left out of this comparison, and may differ more. These results aren't independent: the hybrids start from r²SCAN's structures and spins, or from each other's, and try no other charge, and r²SCAN takes HSE06's band edges.", "formation_energy_from_the_elements_in_mid_gap": {"about": "The guest comes from its element at 0 K, and any atom that it replaces returns to its own, so no compound limits their chemical potentials. The Fermi level is in the middle of HSE06's gap, and each method has its own lowest charge there. The elements have r²SCAN's structures and magnetic orders in each method, but for weak moments and moves worth under 0.05 eV, and any change that r²SCAN found in a larger supercell is added in each. Unless it's noted otherwise, the r²SCAN and rev-vdW-DF2 values are VASP's, shifted by our DFT code's difference from it on single points in r²SCAN. The HSE06 value comes from the same code and supercells as its levels, with no dispersion forces. The rev-vdW-DF2 value comes from single points in VASP on r²SCAN's structures and spins, at each charge within 0.5 eV of the lowest in r²SCAN. HSE06's and rev-vdW-DF2's formation energies haven't been checked against measurements.", "r²SCAN": {"program": "VASP, shifted towards our DFT code", "charge": 1, "energy_eV": 1.93}, "HSE06": {"program": "our DFT code", "charge": 1, "energy_eV": 1.82, "by_charge_with_fermi_level_at_valence_band_top_eV": {"+1": 0.77, "0": 2.75}}, "rev-vdW-DF2": {"program": "VASP, shifted towards our DFT code", "charge": 1, "energy_eV": 1.87}, "agreement": {"on_the_sign": "they agree", "spread_eV": 0.11, "spread_as_percent_of_the_mean_size": 6}}, "explaining_quantities": {"about": "These are for the first supercell, and the charges that came out stable, except those whose energy is only an estimate. Each functional relaxes from the last one's structure, and stops once it's predicted to gain under 8 meV more (16 in r²SCAN, after its first step), so distances may be a few hundredths of an Å off its own minimum, or still the last one's. One k-point can split bonds that should be equal, by as much as 6% for a soft centre in a narrow gap, and so a splitting of that size doesn't show a real distortion. A guest's move off its site may be false too. Orbitals are Kohn–Sham ones at the supercell's one k-point, which misses the band edges, and count from that functional's own valence-band top with no correction for the cell's charge, so they aren't transition levels. The nearest atoms needn't all be bonded.", "host_band_edges_on_r²SCAN's_structure_with_the_mean_potentials_aligned": {"r²SCAN": {"valence_band_top_eV": 0.0, "conduction_band_bottom_eV": 1.81}, "HSE06": {"valence_band_top_eV": -0.24, "conduction_band_bottom_eV": 1.85}}, "host_static_permittivity_in_r²SCAN_principal_values": [10.2, 10.2, 10.2], "r²SCAN": {"moments_and_shares": "within VASP's atomic spheres", "by_charge": {"+1": {"nearest_atoms_Å": {"Al": [2.58, 2.59, 2.59, 2.62], "As": [2.84, 2.85, 2.86, 2.89, 2.91, 2.91]}, "largest_move_of_a_host_atom_Å": 0.16, "the_cell's_moment_μB": 0, "highest_filled_orbital": {"eV": -0.11, "percent_on_the_guest": 2}, "lowest_empty_orbital": {"eV": 1.94, "percent_on_the_guest": 38}}, "0": {"nearest_atoms_Å": {"Al": [2.55, 2.56, 2.56, 2.57], "As": [2.87, 2.88, 2.88, 2.91, 2.91, 2.92]}, "largest_move_of_a_host_atom_Å": 0.11, "the_cell's_moment_μB": 1, "moment_on_the_guest_μB": 0.15, "highest_filled_orbital": {"eV": 1.83, "percent_on_the_guest": 38}, "lowest_empty_orbital": {"eV": 2.02, "percent_on_the_guest": 37}}}}, "HSE06": {"moments_and_shares": "Hirshfeld's and Voronoi's, in our DFT code", "by_charge": {"+1": {"nearest_atoms_Å": {"Al": [2.6, 2.6, 2.61, 2.63], "As": [2.83, 2.84, 2.85, 2.88, 2.89, 2.9]}, "largest_move_of_a_host_atom_Å": 0.17, "the_cell's_moment_μB": 0, "highest_filled_orbital": {"eV": -0.16, "percent_on_the_guest": 1}, "lowest_empty_orbital": {"eV": 2.35, "percent_on_the_guest": 13}}, "0": {"nearest_atoms_Å": {"Al": [2.57, 2.57, 2.57, 2.59], "As": [2.86, 2.87, 2.87, 2.89, 2.9, 2.9]}, "largest_move_of_a_host_atom_Å": 0.13, "the_cell's_moment_μB": 1, "moment_on_the_guest_μB": 0.15, "highest_filled_orbital": {"eV": 2.04, "percent_on_the_guest": 15}, "lowest_empty_orbital": {"eV": 2.41, "percent_on_the_guest": 13}}}}, "DD-RSH-CAM": {"moments_and_shares": "Hirshfeld's and Voronoi's, in our DFT code", "by_charge": {"+1": {"is_settled": false, "nearest_atoms_Å": {"Al": [2.61, 2.61, 2.61, 2.63], "As": [2.83, 2.84, 2.85, 2.88, 2.89, 2.9]}, "largest_move_of_a_host_atom_Å": 0.18, "the_cell's_moment_μB": 0, "highest_filled_orbital": {"eV": -0.17, "percent_on_the_guest": 1}, "lowest_empty_orbital": {"eV": 2.52, "percent_on_the_guest": 12}}, "0": {"is_settled": false, "nearest_atoms_Å": {"Al": [2.58, 2.58, 2.58, 2.6], "As": [2.86, 2.86, 2.87, 2.89, 2.9, 2.9]}, "largest_move_of_a_host_atom_Å": 0.14, "the_cell's_moment_μB": 1, "moment_on_the_guest_μB": 0.13, "highest_filled_orbital": {"eV": 2.03, "percent_on_the_guest": 13}, "lowest_empty_orbital": {"eV": 2.59, "percent_on_the_guest": 11}}}}}, "structure": {"host": {"relaxed_in": "r²SCAN", "relaxed_by": "our DFT code", "cell": {"a": 5.679}, "sites": [["Al", "4a", 0, 0, 0], ["As", "4c", 0.25, 0.25, 0.25]], "starting_structure": "a measured one from the Crystallography Open Database"}, "defect_in_r²SCAN": {"supercell_vectors_Å": [[-8.518, 0.0, 8.518], [0.0, 8.518, 8.518], [-8.518, 8.518, 0.0]], "the_16_nearest_atoms_from_the_guest_by_charge_Å": {"+1": [["Al", -1.46, -1.54, 1.48], ["Al", -1.48, 1.47, -1.53], ["Al", 1.54, 1.47, 1.49], ["Al", 1.51, -1.52, -1.5], ["As", 0.03, 2.84, -0.02], ["As", -2.85, -0.03, -0.03], ["As", 0.05, -0.04, 2.86], ["As", 0.02, -0.03, -2.89], ["As", 2.91, -0.03, 0.0], ["As", 0.03, -2.91, -0.01], ["Al", -1.4, 4.23, 1.42], ["Al", -4.24, 1.39, 1.41], ["Al", -1.39, 1.39, 4.25], ["Al", 1.47, 4.23, -1.46], ["Al", -4.24, -1.48, -1.46], ["Al", 1.48, -1.48, 4.25]], "0": [["Al", -1.46, 1.46, -1.5], ["Al", -1.45, -1.51, 1.47], ["Al", 1.51, 1.45, 1.47], ["Al", 1.49, -1.49, -1.48], ["As", -2.87, -0.02, -0.02], ["As", 0.02, 2.88, -0.02], ["As", 0.03, -0.02, 2.88], ["As", 0.02, -2.91, -0.01], ["As", 0.02, -0.02, -2.91], ["As", 2.92, -0.02, -0.01], ["Al", -1.4, 4.25, 1.41], ["Al", -4.25, 1.41, 1.41], ["Al", -1.4, 1.41, 4.26], ["Al", 1.45, 4.25, -1.45], ["Al", -4.25, -1.45, -1.45], ["Al", 1.45, -1.46, 4.26]]}}}, "notes": {"on all the methods": ["Charges from +3 to −1 were calculated, in a supercell of 54 atoms whose images lie 12.0 Å apart. There, at one mean-value k-point, away from Γ, VASP relaxed 72 defect structures with PBEsol, and then, with r²SCAN, the best at each charge that the defect held. A relaxation stops, often at its first step in the second functional, once it is predicted to gain under 4 meV more in the first or 8 meV in the second (16 after its first step), and that gain is counted. One that runs out of steps may have up to 50 meV left. The size correction (after Kumagai and Oba) uses a static permittivity of 10.3. Of the structures in PBEsol, 56 began from random places, at charges of +1, 0 and −1, and ten of these came to no usable end. An earlier best structure at each such charge was also relaxed further in PBEsol, towards a tolerance of 0.2 meV. Where PBEsol left other forms near the best there, the lowest few were relaxed in r²SCAN too. That stage found no clearly lower state that is counted.", "Only its likeliest places and some random ones were calculated, so a lower one may have been missed.", "A guest that takes a host atom's site, and leaves that atom between the others, can count as this defect too, but the search often misses such forms. The values aren't compared with those of the two as separate defects, which may cost less.", "Every value leaves out spin–orbit coupling, which in r²SCAN narrows the host's gap by 0.09 eV (5%).", "The host was relaxed with its symmetry kept. On a coarser k-mesh that both codes took, VASP's gap with the supercell's PAW files differs from our DFT code's in HSE06 by +0.011 eV (+0.5%), and in DD-RSH-CAM by +0.055 eV (+2.5%). The conduction-band bottom is set by our DFT code's gap, so depths below it from VASP's cells would change by as much against VASP's own.", "DD-RSH-CAM's share of exact exchange comes from the electronic permittivity in r²SCAN, and wasn't made self-consistent. Fitted to the screening in the random-phase approximation on r²SCAN's bands, its inverse range is 1.19 Å⁻¹.", "The search can still miss a lower structure. In 91 settled defects of a random sample, twelve further random starting structures at each charge that they held lowered the least energy at some Fermi level by over 0.1 eV in 11, in r²SCAN's first supercell. The median of those falls was 0.4 eV (17% of the gap), and the largest 1.9 eV. Counting unstable charges too, 27 of 424 states fell by over 0.1 eV. This record's search had one more round than was tested there, and how often that still misses a structure wasn't measured.", "To scale any error here, 0.1 eV is 4.8% of this crystal's gap in HSE06. The tests and other runs of ours that the methods' notes cite mostly used earlier builds of the programs."], "on r²SCAN": ["Aligned by the mean electrostatic potential, HSE06's valence-band top lies 0.24 eV below r²SCAN's, and its conduction-band bottom 0.05 eV above r²SCAN's, whose gap is 1.81 eV with the supercell's settings. Unless it is said below, a deep level stays put while those edges move, so its depth changes by that edge's shift.", "With r²SCAN, VASP also relaxed the states that are stable or nearly so in a larger supercell, of 128 atoms whose images lie 16.1 Å apart, and corrected them likewise. That changed their energies by −0.02 eV at +1, −0.09 eV at 0 and −0.23 eV at −1. The results include those changes, while the structures and the relaxation that follows a capture are the first cell's. Any other charge takes the change of the nearest one that was repeated. Counting from the valence-band top, the first cell alone gave (+1/0) at 1.98 eV.", "No negative state was found to be stable in the gap (though the crossing (0/−1) lies only 0.11 eV inside the conduction band).", "At a charge of +1, it has 4 Al at 2.58 to 2.62 Å and 6 As at 2.84 to 2.91 Å. At a charge of 0, with one unpaired electron and 43% of the atoms' spin on one Ag, it has 4 Al at 2.56 Å and 6 As at 2.87 to 2.92 Å.", "At a charge of 0 the defect can capture a hole from the valence-band top, which frees 1.91 eV. The atoms then move, by 0.8 amu^½ Å in mass-weighted distance, and give 0.12 eV to phonons, so the emission peaks at 1.79 eV. Of that relaxation, 0.04 eV is the correction for the cell's size, mostly for the ions' polarisation beyond it. The motion and its forces are only those within the cell. They relax too little within the cell for the phonons' energy to be told from noise, but by a classical estimate the band is 0.19 eV wide at half its height at 300 K. As it came, that energy is 40 meV, for a Huang–Rhys factor of 3.0, which is only for information. The two states' parabolas cross 6.7 eV up, which is the classical barrier to capture without light. Any error in HSE06's gap passes into these energies. This isn't the light of a transition within Ag's own d or f shells, which wasn't calculated. With so little relaxation the barrier can't be told from noise either. In our tests of an earlier version of this method in GaN, emission peaks were 0.15 to 0.9 eV too low, or 4 to 26% of its gap.", "Where Ag has a partly filled d or f shell, its levels are less sure, since r²SCAN misplaces such a shell.", "The chemical potentials rest on energies at 0 K in r²SCAN, by our DFT code, of the elements, the host and any competing phases, each relaxed within its symmetry and searched for lower magnetic states in small cells. Those phases were picked from lists of known and predicted crystals by earlier calculations and learned potentials' estimates, so one may have been missed. Unmeasured cells that seem to be only the host with a little of the guest weren't counted.", "Only the nearest neighbours are listed, so longer bonds may be left out."], "on HSE06": ["Our DFT code then relaxed the perfect cell and three of the defect's structures in HSE06, on the same lattice. The perfect cell's atoms hardly moved. The valence-band top is the perfect cell's highest level, moved by HSE06's step from its k-point to the true top, and the gap of 2.1 eV is HSE06's by our DFT code.", "A carrier is widely spread in the hybrid. Such an electron's level is less sure, and for interstitial 3d metals in Si has come out too shallow.", "At each structure's end our DFT code searched for a lower electronic state, with the net spin free. The atoms were held in that search, so it can miss a state that is lower only once they have moved. For the states that count it found none more than 0.03 eV lower.", "With r²SCAN, VASP also relaxed the states that are stable or nearly so in a larger supercell, of 128 atoms whose images lie 16.1 Å apart, and corrected them likewise. That changed their energies by −0.02 eV at +1, −0.09 eV at 0 and −0.23 eV at −1. HSE06 wasn't run in that cell, and its energies at those charges are given the same changes. Any other charge takes the change of the nearest one that was repeated.", "As the Fermi level rises through the gap, the defect's charge goes from +1 to 0. (+1/0) lies 1.97 eV above the valence-band top and 0.12 eV below the conduction-band bottom. No negative state was found to be stable in the gap (though the crossing (0/−1) lies only 0.17 eV inside the conduction band).", "Counting from the valence-band top, the study from r²SCAN's energies, in the same gap, has (+1/0) at 1.91 eV.", "At a charge of +1, it has 4 Al at 2.60 to 2.63 Å and 6 As at 2.83 to 2.90 Å. At a charge of 0, with one unpaired electron, it has 4 Al at 2.58 Å and 6 As at 2.86 to 2.90 Å.", "The defect's own relaxation in HSE06 gained 0.01 eV at +1, 0.01 eV at 0 and 0.01 eV at −1. At a charge of 0 a carrier has a wide orbital, which in so small a cell gains up to 0.11 eV too much by exchange with itself, so it may be bound that much less.", "Where Ag has a partly filled d or f shell, its levels are less sure, since its starting structures and spins come from semilocal functionals, and a hybrid too can misplace such a shell.", "Only the nearest neighbours are listed, so longer bonds may be left out."], "on DD-RSH-CAM": ["Our DFT code then relaxed the perfect cell and three of the defect's structures in DD-RSH-CAM, on the same lattice. The perfect cell's atoms hardly moved. The valence-band top is the perfect cell's highest level, moved by DD-RSH-CAM's step from its k-point to the true top, and the gap of 2.2 eV is DD-RSH-CAM's by our DFT code. DD-RSH-CAM's share of exact exchange falls from 100% at short range to 12% at long range, which is the inverse of the crystal's electronic permittivity, and is half way between at 0.4 Å.", "At each structure's end our DFT code searched for a lower electronic state, with the net spin free. The atoms were held in that search, so it can miss a state that is lower only once they have moved. For the states that count it found none more than 0.03 eV lower.", "With r²SCAN, VASP also relaxed the states that are stable or nearly so in a larger supercell, of 128 atoms whose images lie 16.1 Å apart, and corrected them likewise. That changed their energies by −0.02 eV at +1, −0.09 eV at 0 and −0.23 eV at −1. DD-RSH-CAM wasn't run in that cell, and its energies at those charges are given the same changes. Any other charge takes the change of the nearest one that was repeated.", "Its levels in DD-RSH-CAM aren't settled, since at a charge of 0 a carrier has a wide orbital, which in so small a cell gains up to 0.2 eV too much by exchange with itself.", "Counting from the valence-band top, the study from r²SCAN's energies, in HSE06's gap of 2.1 eV, has (+1/0) at 1.91 eV. That puts (+1/0) 0.18 eV below HSE06's conduction-band bottom.", "These further numbers aren't settled. By DD-RSH-CAM's own states, at +1, 0 and −1, (+1/0) lies 0.18 eV below the conduction-band bottom. The energy of so spread an electron depends on the cell. At its one k-point, the perfect crystal's lowest empty level lies 0.56 eV above the conduction-band bottom, and the electron gains up to 0.21 eV by exchange with itself."]}, "run_times": ["HSE06 single point, with a search for lower states, in our DFT code (54 atoms): 132 s on 8 vCPUs (AMD EPYC).", "HSE06 relaxation, with a search for lower states, in our DFT code, 4 runs (54 to 55 atoms): 67 to 433 s each on 8 vCPUs (AMD EPYC, Intel Xeon).", "HSE06 band edges of the host in our DFT code (2 atoms): 9 s on 16 vCPUs (Intel Xeon).", "DD-RSH-CAM single point, with a search for lower states, in our DFT code (54 atoms): 579 s on 8 vCPUs (Intel Xeon).", "DD-RSH-CAM relaxation, with a search for lower states, in our DFT code, 4 runs (54 to 55 atoms): 246 to 1,066 s each on 8 vCPUs (AMD EPYC, Intel Xeon).", "DD-RSH-CAM band edges of the host in our DFT code (2 atoms): 17 s on 16 vCPUs (Intel Xeon).", "HSE06 single point of a reference in our DFT code (1 atoms): 9 s on 8 vCPUs (AMD EPYC).", "r²SCAN single point, with a search for lower states, in our DFT code, 3 runs (54 to 55 atoms): 58 to 131 s each on 8 vCPUs (AMD EPYC, Intel Xeon).", "r²SCAN single point of a reference in our DFT code (1 atoms): 5 s on 8 vCPUs (AMD EPYC).", "G₀W₀ of the host in our DFT code (2 atoms): 10 s on 16 vCPUs (AMD EPYC).", "G₀W₀ of a doped supercell in our DFT code (55 atoms): 70 s on 16 vCPUs (AMD EPYC)."]}